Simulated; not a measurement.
{"formula": "YAg8Zn4", "space_group": "I4/mmm", "property": "electric field gradients and quadrupole couplings", "method": {"name": "r²SCAN", "program": "dft", "known_error": "In our tests on 74 crystals, 83 quadrupole couplings of various elements lay typically 10% from the measured ones, and within 25% four times in five, though small ones can be far off."}, "notes": ["The gradients are for atoms at rest. Vzz is the tensor's principal value of largest size. A coupling is the size of eQVzz/h, for the isotope's tabulated quadrupole moment Q (Stone, IAEA, INDC(NDS)-0833, 2021). A site's number counts its element's sites in the structure's order."], "caution": "Some of these results are doubtful; see the notes after them.", "values": {"sites": {"Y": {"Vzz_1e21_V_per_m2": 0.77, "asymmetry": 0.0}, "Ag1": {"Vzz_1e21_V_per_m2": -1.91, "asymmetry": 0.98}, "Ag2": {"Vzz_1e21_V_per_m2": -4.4, "asymmetry": 0.07}, "Zn": {"Vzz_1e21_V_per_m2": -1.84, "asymmetry": 0.26, "Vzz_axis": "at 51° to its shortest bond (to Zn)", "isotope": "67Zn", "quadrupole_coupling_size_MHz": 5.42, "highest_NQR_line_MHz": 1.61}}}, "structure": {"cell": {"a": 9.304, "c": 5.167}, "sites": [["Y", "2a", 0, 0, 0], ["Ag", "8i", 0.3481, 0, 0], ["Ag", "8j", 0.2845, 0.5, 0], ["Zn", "8f", 0.25, 0.25, 0.25]], "relaxed_in": "r²SCAN", "starting_structure": "a calculated one from the Open Quantum Materials Database"}, "ground_state": {"method": "r²SCAN", "program": "dft", "energy_above_hull_meV_per_atom": 3, "magnetic_order": "none"}, "notes_on_the_results": {"notes": ["At Zn, a coarser mesh of k-points changes the gradient by 6%.", "At Y, Ag1 and Ag2, a coarser mesh of k-points may change the gradient by up to a quarter, or by 0.04 × 10²¹ V/m² where it is small.", "Where the asymmetry is near 1, Vzz's sign and axis say little."]}, "run_times": {"this_property": ["r²SCAN single point with electric field gradients (13 atoms, 864 k-points): 18 s on 16 vCPUs (AMD EPYC).", "r²SCAN single point with electric field gradients (13 atoms, 384 k-points): 26 s on 4 vCPUs (AMD EPYC).", "Together these used 6.5 vCPU-minutes."]}}